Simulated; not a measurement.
{"material": "TaB₂ on GaAs(110)", "family": "semiconductors under one contact", "design": {"semiconductor": "GaAs", "face": "(110)", "contact": "TaB2"}, "name": "TaB₂ on GaAs(110)", "semiconductor": "GaAs", "semiconductor_face": "(110)", "contact": "TaB2", "contact_structure": "AlB₂ type", "contact_space_group": "P6/mmm", "spin": "none, so any magnetic order is left out", "terminating_element": null, "segregated_element": null, "method": "Periodic cells of alternating semiconductor and contact, each with two interfaces and its own orientation of the contact, which takes the strain. The learned potential PET-MAD chose each cell's endings and arrangement. Our DFT code then relaxed all but the semiconductor's middle in r²SCAN (PAW, 480 eV). A barrier joins r²SCAN's Fermi level to the bulk's HSE06 band edges through the electrostatic potential in that middle, with spin–orbit coupling in the valence edge. It and the interface energy are means of the cell's two interfaces. The interface energy is against the bulk semiconductor and the strained contact, whose strain energy is the learned potential's, at the chemical potentials given, which are in the middle of any range that is left free, and against the pure element for any added atoms. That with no reservoir has each cell at the potentials that favour it least, of those that the two crystals allow. A relaxation has settled once its forces are under 0.12 eV/Å and the next step promises under 0.03 eV, or once they are under 0.35 eV/Å and two steps have gained under 0.03 eV.", "check_against_measurements": {"summary": "The calculated electron barriers were compared with 84 published values, for cleanly laid metals and a few silicides on 16 semiconductors, and their difference between two semiconductors under one contact was 0.42 eV off (root mean square), or 0.38 eV without two partly finished cases. Diamond, SiC, GaN and ZnO were then set aside, as their barriers had been 0.6 to 1.2 eV off in separate checks of changing the contact, and on the other eleven it was 0.30 eV off, against 0.58 eV for predicting none, with barriers that were 0.16 eV too low on average, and nearly 0.4 eV on ZnS, ZnTe and CdTe. The difference between two contacts on one III–V crystal was worse than predicting none, and so was that between two nitrides or other such compounds on Si or Ge. On Ge, counting a later comparison, six of the seven contacts that were calculated under 0.35 eV measure 0.49 to 0.60. The ordered alloys, InAs, GaSb, AlSb, AlP, BP, BAs, BeTe, CdSe, the polar faces of CdS, compound contacts on any of these but Si and Ge, hole barriers, interface energies and the effect of changing the face are unchecked.", "properties": {"electron barrier": {"bar": "missed, with an error in a change of 0.42 eV, against a bar of 0.40 and 1.50 for predicting no change, once two partly finished cases are counted", "least_change_taken_as_resolved": "0.45 eV"}}, "failed": {"a barrier's change between two contacts on one III–V crystal": "an error in a change of 0.22 eV, against a bar of 0.40 and 0.17 for predicting no change", "a barrier's change between two nitrides or other such compounds on Si or Ge": "an error in a change of 0.36 eV, against a bar of 0.40 and 0.26 for predicting no change"}}, "notes": ["arsenic's chemical potential is against its layers as r²SCAN relaxed them, which lie much further apart than in grey arsenic", "every interface is clean and at 0 K; the search lets the outer 3 to 4 Å of each crystal mix, which for a reactive metal can take up most or all of the contact, as that may be only 11 Å thick", "the search is short and can miss the lowest arrangement, and the barriers have no image lowering or band bending", "the k-mesh is shifted to leave out the zone's centre, so states at a band's very edge aren't sampled; a negative barrier means that the Fermi level lies in the band, and its size is rough", "VASP supplied the band edges' small steps from the k-mesh to the true extrema, and the spin–orbit shift"], "caution": "Some of these results are doubtful; see the notes after them.", "electron_barrier_eV": 0.31, "hole_barrier_eV": 0.92, "hse06_band_gap_eV": 1.23, "interface_energy_J_per_m2": 1.22, "interface_energy_with_no_reservoir_J_per_m2": 2.18, "values_are": "means over the cells", "cells_without_a_result": 0, "barrier_standard_error_eV": 0.19, "barrier_standard_error_is": "from these cells' scatter", "chemical_potentials_against_the_elements_eV": {"Ga": -0.45, "As": -0.45, "Ta": -1.02, "B": -0.51}, "cells": [{"contact_face": "(10-10)", "contact_strains_percent": [-0.1, -1.0], "area_angstrom2": 90.9, "formula": "As53B90Ga52Ta54", "electron_barrier_eV": 0.5, "hole_barrier_eV": 0.72, "interface_energy_J_per_m2": 1.19, "rough_electron_barriers_at_the_semiconductors_upper_and_lower_faces_from_the_field_in_its_middle_eV": [0.43, 0.57], "k_mesh": [4, 4, 1], "largest_force_eV_per_angstrom": 0.07, "relaxation_settled": true, "thickest_mixed_layer_angstrom": 0.0, "contact_atoms": 144, "contact_atoms_over_3.6_angstrom_from_the_semiconductors": 108, "structure_from_the_learned_potential": {"lattice_angstrom": [[8.019, 5.671, 0.0], [-8.019, 5.671, 0.0], [-0.44, 0.614, 41.638]], "species": ["Ta", "Ta", "Ta", "Ta", "Ta", "Ta", "Ta", "Ta", "Ta", "B", "B", "B", "B", "B", "B", "B", "B", "B", "B", "B", "B", "B", "B", "B", "B", "B", "B", "Ta", "Ta", "Ta", "Ta", "Ta", "Ta", "Ta", "Ta", "Ta", "As", "As", "Ga", "Ga", "As", "As", "Ga", "As", "As", "As", "As", "Ga", "As", "Ga", "Ga", "Ga", "Ga", "Ga", "Ga", "Ga", "As", "As", "As", "As", "Ga", "As", "Ga", "As", "Ga", "As", "Ga", "As", "Ga", "As", "Ga", "As", "Ga", "As", "Ga", "As", "Ga", "As", "Ga", "As", "Ga", "As", "Ga", "As", "Ga", "As", "Ga", "As", "Ga", "As", "Ga", "As", "Ga", "As", "Ga", "As", "Ga", "As", "Ga", "As", "Ga", "As", "Ga", "As", "Ga", "As", "Ga", "As", "Ga", "As", "Ga", "As", "Ga", "As", "Ga", "As", "As", "As", "As", "As", "Ga", "Ga", "Ga", "Ga", "Ga", "Ga", "Ga", "Ga", "As", "As", "As", "As", "Ga", "As", "Ga", "As", "As", "Ga", "As", "Ga", "Ga", "Ta", "Ta", "Ta", "Ta", "Ta", "Ta", "Ta", "Ta", "Ta", "B", "B", "B", "B", "B", "B", "B", "B", "B", "B", "B", "B", "B", "B", "B", "B", "B", "B", "Ta", "Ta", "Ta", "Ta", "Ta", "Ta", "Ta", "Ta", "Ta", "B", "B", "B", "B", "B", "B", "B", "B", "B", "B", "B", "B", "B", "B", "B", "B", "B", "B", "Ta", "Ta", "Ta", "Ta", "Ta", "Ta", "Ta", "Ta", "Ta", "B", "B", "B", "B", "B", "B", "B", "B", "B", "B", "B", "B", "B", "B", "B", "B", "B", "B", "Ta", "Ta", "Ta", "Ta", "Ta", "Ta", "Ta", "Ta", "Ta", "B", "B", "B", "B", "B", "B", "B", "B", "B", "B", "B", "B", "B", "B", "B", "B", "B", "B"], "cartesian_positions_angstrom": [[-6.559, 5.666, -16.78], [-3.875, 7.57, -16.769], [-2.105, 5.039, -16.772], [-1.207, 9.46, -16.768], [3.248, 8.816, -16.765], [2.356, 4.425, -16.749], [0.588, 6.94, -16.748], [-0.325, 2.526, -16.744], [5.032, 6.305, -16.739], [-4.341, 5.347, -15.869], [-1.652, 7.256, -15.854], [1.916, 2.215, -15.844], [1.028, 9.134, -15.848], [4.584, 4.107, -15.833], [-2.544, 2.83, -15.842], [0.118, 4.732, -15.827], [7.244, 5.983, -15.832], [2.807, 6.628, -15.816], [-3.44, 4.087, -15.015], [0.132, 10.392, -15.009], [-2.55, 8.514, -14.982], [3.689, 5.362, -14.979], [-5.212, 6.613, -14.927], [1.015, 3.472, -14.924], [-0.77, 6.01, -14.919], [1.92, 7.881, -14.906], [-1.649, 1.582, -14.9], [-3.007, 6.274, -14.197], [0.601, 1.231, -14.161], [-5.654, 4.406, -14.149], [-0.325, 8.241, -14.138], [3.262, 3.159, -14.128], [4.151, 7.599, -14.099], [1.446, 5.66, -14.09], [-1.248, 3.847, -14.088], [5.933, 5.012, -14.082], [-2.509, 8.234, -12.555], [3.692, 5.363, -12.509], [-1.422, 1.725, -12.392], [1.751, 7.844, -12.396], [0.233, 10.47, -12.402], [-3.533, 4.353, -12.38], [1.491, 2.563, -11.995], [0.194, 4.581, -11.98], [-2.058, 7.218, -10.105], [6.076, 7.009, -9.993], [1.976, 7.229, -9.984], [-3.891, 5.598, -10.086], [-5.958, 6.992, -9.972], [3.947, 5.779, -9.99], [-0.051, 5.839, -9.937], [0.059, 11.265, -9.937], [-1.966, 2.853, -8.013], [2.012, 2.816, -8.027], [-2.055, 8.493, -8.025], [2.022, 8.562, -7.968], [3.983, 4.27, -8.056], [0.019, 4.274, -8.036], [-3.974, 4.25, -8.036], [-0.022, 9.868, -7.976], [-4.01, 5.671, -6.015], [2.005, 7.088, -6.015], [0.0, 0.0, -6.015], [-2.005, 7.088, -6.015], [0.0, 5.671, -6.015], [-2.005, 1.418, -6.015], [4.01, 5.671, -6.015], [2.005, 1.418, -6.015], [-2.005, 8.506, -4.01], [-4.01, 4.253, -4.01], [2.005, 2.835, -4.01], [0.0, 9.924, -4.01], [2.005, 8.506, -4.01], [0.0, 4.253, -4.01], [-2.005, 2.835, -4.01], [4.01, 4.253, -4.01], [-8.019, 5.671, -2.005], [-2.005, 7.088, -2.005], [4.01, 5.671, -2.005], [2.005, 1.418, -2.005], [-4.01, 5.671, -2.005], [2.005, 7.088, -2.005], [0.0, 5.671, -2.005], [6.015, 7.088, -2.005], [2.005, 2.835, 0.0], [0.0, 9.924, 0.0], [-2.005, 2.835, 0.0], [4.01, 4.253, 0.0], [-2.005, 8.506, 0.0], [-4.01, 4.253, 0.0], [2.005, 8.506, 0.0], [0.0, 4.253, 0.0], [4.01, 5.671, 2.005], [-6.015, 7.088, 2.005], [0.0, 5.671, 2.005], [-2.005, 1.418, 2.005], [0.0, 0.0, 2.005], [-2.005, 7.088, 2.005], [-4.01, 5.671, 2.005], [2.005, 7.088, 2.005], [-2.005, 2.835, 4.01], [4.01, 4.253, 4.01], [2.005, 8.506, 4.01], [0.0, 4.253, 4.01], [2.005, 2.835, 4.01], [0.0, 9.924, 4.01], [-2.005, 8.506, 4.01], [-4.01, 4.253, 4.01], [0.0, 5.671, 6.015], [-2.005, 1.418, 6.015], [-4.01, 5.671, 6.015], [2.005, 7.088, 6.015], [4.01, 5.671, 6.015], [-6.015, 7.088, 6.015], [0.0, 0.0, 6.015], [-2.005, 7.088, 6.015], [3.996, 4.201, 7.979], [0.036, 9.886, 8.009], [-4.004, 4.279, 8.057], [-0.037, 4.287, 8.062], [1.945, 2.87, 7.974], [-1.996, 8.539, 7.976], [-1.997, 2.838, 8.017], [2.05, 8.492, 8.03], [-4.057, 5.896, 9.916], [4.009, 5.538, 9.98], [-0.074, 5.771, 10.014], [0.163, 11.164, 10.064], [6.038, 6.942, 9.998], [-6.111, 7.221, 10.012], [-2.025, 7.251, 10.021], [2.051, 7.005, 10.03], [-2.858, 2.647, 11.959], [-3.878, 4.752, 12.033], [1.67, 2.402, 12.354], [0.551, 9.917, 12.4], [4.11, 4.669, 12.4], [-2.232, 7.78, 12.459], [-0.243, 5.202, 12.482], [6.957, 6.629, 12.532], [2.46, 7.328, 12.462], [2.781, 9.508, 14.128], [-2.522, 5.638, 14.127], [0.128, 7.552, 14.126], [-1.648, 10.065, 14.138], [1.925, 5.015, 14.15], [4.599, 6.861, 14.159], [-0.734, 3.156, 14.179], [-4.339, 8.211, 14.186], [-6.986, 6.268, 14.233], [2.363, 7.239, 14.943], [-2.982, 3.448, 14.946], [-2.095, 7.859, 14.955], [-4.762, 5.993, 14.967], [6.823, 6.598, 14.982], [1.463, 2.834, 14.989], [-0.311, 5.349, 15.037], [0.576, 9.745, 15.037], [4.143, 4.705, 15.049], [-3.872, 4.716, 15.864], [1.468, 8.483, 15.87], [-1.198, 6.612, 15.872], [-2.095, 2.192, 15.869], [3.242, 5.971, 15.882], [-2.977, 9.118, 15.885], [-0.323, 11.004, 15.889], [0.585, 4.09, 15.894], [-5.654, 7.242, 15.901], [3.694, 8.181, 16.775], [1.031, 6.293, 16.789], [-3.413, 6.918, 16.794], [-0.755, 8.801, 16.794], [-1.647, 4.406, 16.797], [5.484, 5.652, 16.806], [-6.097, 5.018, 16.809], [0.135, 1.88, 16.807], [2.809, 3.774, 16.815], [-5.654, 7.234, 17.706], [-0.314, 11.013, 17.708], [-2.983, 9.12, 17.708], [0.58, 4.084, 17.71], [-2.098, 2.195, 17.694], [3.252, 5.978, 17.706], [-1.198, 6.607, 17.704], [-3.874, 4.713, 17.692], [1.47, 8.488, 17.701], [1.469, 2.823, 18.606], [6.816, 6.606, 18.601], [4.144, 4.715, 18.604], [-0.31, 5.346, 18.6], [-2.989, 3.452, 18.594], [2.363, 7.236, 18.6], [-2.093, 7.862, 18.604], [-4.76, 5.974, 18.599], [0.578, 9.75, 18.599], [-0.758, 3.141, 19.494], [4.591, 6.922, 19.492], [1.918, 5.032, 19.496], [-2.536, 5.658, 19.491], [2.81, 9.44, 19.49], [0.137, 7.549, 19.495], [-4.319, 8.181, 19.496], [-6.991, 6.289, 19.494], [-1.646, 10.07, 19.495], [1.469, 2.824, 20.395], [6.816, 6.606, 20.392], [4.143, 4.715, 20.395], [-0.311, 5.344, 20.395], [-2.985, 3.454, 20.39], [2.362, 7.234, 20.393], [-2.093, 7.863, 20.395], [-4.766, 5.974, 20.392], [0.58, 9.753, 20.392], [0.578, 4.084, 21.289], [-2.094, 2.195, 21.285], [3.253, 5.975, 21.288], [-1.202, 6.603, 21.288], [-3.876, 4.713, 21.283], [1.472, 8.493, 21.284], [-2.985, 9.124, 21.286], [-5.658, 7.235, 21.285], [-0.312, 11.015, 21.284], [-1.646, 4.4, 22.182], [3.701, 8.178, 22.178], [1.028, 6.289, 22.186], [-3.427, 6.92, 22.18], [-6.102, 5.028, 22.176], [-0.754, 8.811, 22.179], [2.807, 3.772, 22.182], [0.135, 1.881, 22.182], [5.481, 5.662, 22.181], [0.575, 4.085, 23.086], [-2.094, 2.193, 23.079], [3.254, 5.977, 23.084], [-1.198, 6.605, 23.082], [-3.878, 4.71, 23.075], [1.471, 8.49, 23.076], [-2.985, 9.124, 23.076], [-5.659, 7.237, 23.073], [-0.314, 11.015, 23.074], [-0.313, 5.345, 23.986], [-2.987, 3.447, 23.973], [2.365, 7.237, 23.98], [-2.088, 7.864, 23.975], [-4.772, 5.974, 23.965], [0.58, 9.75, 23.968], [4.144, 4.715, 23.976], [1.469, 2.827, 23.982], [6.811, 6.606, 23.974]]}, "structure_relaxed_in_r2scan": {"lattice_angstrom": [[8.019, 5.671, 0.0], [-8.019, 5.671, 0.0], [-0.414, 0.554, 41.66]], "species": ["Ta", "Ta", "Ta", "Ta", "Ta", "Ta", "Ta", "Ta", "Ta", "B", "B", "B", "B", "B", "B", "B", "B", "B", "B", "B", "B", "B", "B", "B", "B", "B", "B", "Ta", "Ta", "Ta", "Ta", "Ta", "Ta", "Ta", "Ta", "Ta", "As", "As", "Ga", "Ga", "As", "As", "Ga", "As", "As", "As", "As", "Ga", "As", "Ga", "Ga", "Ga", "Ga", "Ga", "Ga", "Ga", "As", "As", "As", "As", "Ga", "As", "Ga", "As", "Ga", "As", "Ga", "As", "Ga", "As", "Ga", "As", "Ga", "As", "Ga", "As", "Ga", "As", "Ga", "As", "Ga", "As", "Ga", "As", "Ga", "As", "Ga", "As", "Ga", "As", "Ga", "As", "Ga", "As", "Ga", "As", "Ga", "As", "Ga", "As", "Ga", "As", "Ga", "As", "Ga", "As", "Ga", "As", "Ga", "As", "Ga", "As", "Ga", "As", "Ga", "As", "As", "As", "As", "As", "Ga", "Ga", "Ga", "Ga", "Ga", "Ga", "Ga", "Ga", "As", "As", "As", "As", "Ga", "As", "Ga", "As", "As", "Ga", "As", "Ga", "Ga", "Ta", "Ta", "Ta", "Ta", "Ta", "Ta", "Ta", "Ta", "Ta", "B", "B", "B", "B", "B", "B", "B", "B", "B", "B", "B", "B", "B", "B", "B", "B", "B", "B", "Ta", "Ta", "Ta", "Ta", "Ta", "Ta", "Ta", "Ta", "Ta", "B", "B", "B", "B", "B", "B", "B", "B", "B", "B", "B", "B", "B", "B", "B", "B", "B", "B", "Ta", "Ta", "Ta", "Ta", "Ta", "Ta", "Ta", "Ta", "Ta", "B", "B", "B", "B", "B", "B", "B", "B", "B", "B", "B", "B", "B", "B", "B", "B", "B", "B", "Ta", "Ta", "Ta", "Ta", "Ta", "Ta", "Ta", "Ta", "Ta", "B", "B", "B", "B", "B", "B", "B", "B", "B", "B", "B", "B", "B", "B", "B", "B", "B", "B"], "cartesian_positions_angstrom": [[-6.548, 5.711, -16.79], [-3.892, 7.6, -16.772], [-2.1, 5.073, -16.786], [-1.223, 9.49, -16.792], [3.233, 8.845, -16.788], [2.344, 4.453, -16.774], [0.563, 6.977, -16.743], [-0.324, 2.558, -16.754], [5.031, 6.344, -16.778], [-4.347, 5.385, -15.85], [-1.661, 7.289, -15.833], [1.918, 2.249, -15.81], [1.022, 9.17, -15.838], [4.579, 4.145, -15.84], [-2.56, 2.85, -15.833], [0.119, 4.766, -15.798], [7.238, 6.027, -15.837], [2.8, 6.673, -15.832], [-3.447, 4.117, -15.004], [0.121, 10.426, -15.008], [-2.545, 8.559, -14.957], [3.681, 5.409, -15.0], [-5.215, 6.648, -14.911], [1.028, 3.504, -14.907], [-0.782, 6.045, -14.906], [1.907, 7.922, -14.932], [-1.665, 1.612, -14.934], [-3.002, 6.317, -14.155], [0.58, 1.256, -14.152], [-5.656, 4.443, -14.13], [-0.357, 8.291, -14.08], [3.291, 3.206, -14.098], [4.125, 7.623, -14.094], [1.461, 5.702, -14.075], [-1.258, 3.861, -14.065], [5.912, 5.075, -14.11], [-2.48, 8.105, -12.343], [3.724, 5.299, -12.482], [-1.428, 1.813, -12.342], [1.628, 7.827, -12.3], [0.188, 10.521, -12.408], [-3.579, 4.418, -12.38], [1.602, 2.578, -11.975], [0.229, 4.586, -11.975], [-2.078, 7.088, -10.032], [6.078, 6.989, -10.01], [1.983, 7.232, -9.942], [-3.939, 5.512, -10.08], [-5.949, 6.979, -9.955], [3.941, 5.76, -10.03], [-0.016, 5.802, -9.93], [0.067, 11.24, -9.96], [-1.965, 2.828, -8.037], [2.017, 2.814, -8.025], [-2.068, 8.504, -8.034], [2.016, 8.57, -7.942], [3.979, 4.278, -8.056], [0.018, 4.254, -8.021], [-3.974, 4.227, -8.002], [-0.027, 9.868, -7.97], [-4.01, 5.671, -6.015], [2.005, 7.088, -6.015], [0.0, 0.0, -6.015], [-2.005, 7.088, -6.015], [0.0, 5.671, -6.015], [-2.005, 1.418, -6.015], [4.01, 5.671, -6.015], [2.005, 1.418, -6.015], [-2.005, 8.506, -4.01], [-4.01, 4.253, -4.01], [2.005, 2.835, -4.01], [0.0, 9.924, -4.01], [2.005, 8.506, -4.01], [0.0, 4.253, -4.01], [-2.005, 2.835, -4.01], [4.01, 4.253, -4.01], [-8.019, 5.671, -2.005], [-2.005, 7.088, -2.005], [4.01, 5.671, -2.005], [2.005, 1.418, -2.005], [-4.01, 5.671, -2.005], [2.005, 7.088, -2.005], [0.0, 5.671, -2.005], [6.015, 7.088, -2.005], [2.005, 2.835, 0.0], [0.0, 9.924, 0.0], [-2.005, 2.835, 0.0], [4.01, 4.253, 0.0], [-2.005, 8.506, 0.0], [-4.01, 4.253, 0.0], [2.005, 8.506, 0.0], [0.0, 4.253, 0.0], [4.01, 5.671, 2.005], [-6.015, 7.088, 2.005], [0.0, 5.671, 2.005], [-2.005, 1.418, 2.005], [0.0, 0.0, 2.005], [-2.005, 7.088, 2.005], [-4.01, 5.671, 2.005], [2.005, 7.088, 2.005], [-2.005, 2.835, 4.01], [4.01, 4.253, 4.01], [2.005, 8.506, 4.01], [0.0, 4.253, 4.01], [2.005, 2.835, 4.01], [0.0, 9.924, 4.01], [-2.005, 8.506, 4.01], [-4.01, 4.253, 4.01], [0.0, 5.671, 6.015], [-2.005, 1.418, 6.015], [-4.01, 5.671, 6.015], [2.005, 7.088, 6.015], [4.01, 5.671, 6.015], [-6.015, 7.088, 6.015], [0.0, 0.0, 6.015], [-2.005, 7.088, 6.015], [3.988, 4.191, 7.946], [0.008, 9.933, 8.025], [-4.069, 4.318, 8.047], [-0.066, 4.292, 8.042], [1.932, 2.898, 7.948], [-1.993, 8.542, 7.978], [-2.076, 2.907, 7.949], [2.009, 8.496, 8.058], [-4.082, 5.89, 9.954], [3.989, 5.502, 9.97], [-0.098, 5.736, 10.044], [-0.015, 11.439, 9.966], [5.89, 7.06, 9.841], [-6.112, 7.284, 9.982], [-2.038, 7.235, 10.012], [2.029, 6.968, 10.034], [-2.944, 2.545, 11.882], [-3.871, 4.717, 12.059], [1.689, 2.343, 12.345], [0.317, 10.327, 12.182], [4.095, 4.695, 12.435], [-2.167, 7.807, 12.433], [-0.231, 5.14, 12.487], [6.99, 6.704, 12.563], [2.344, 7.477, 12.422], [2.825, 9.44, 14.18], [-2.488, 5.621, 14.146], [0.148, 7.465, 14.184], [-1.62, 10.01, 14.142], [1.945, 4.991, 14.192], [4.596, 6.813, 14.158], [-0.688, 3.144, 14.186], [-4.3, 8.175, 14.18], [-6.945, 6.232, 14.258], [2.388, 7.184, 15.007], [-2.951, 3.41, 14.966], [-2.07, 7.822, 15.022], [-4.735, 5.957, 14.983], [6.843, 6.563, 14.988], [1.499, 2.8, 15.019], [-0.28, 5.322, 15.077], [0.614, 9.682, 15.012], [4.175, 4.668, 15.065], [-3.842, 4.682, 15.868], [1.489, 8.435, 15.897], [-1.169, 6.586, 15.92], [-2.071, 2.149, 15.866], [3.27, 5.935, 15.912], [-2.953, 9.08, 15.911], [-0.29, 10.965, 15.89], [0.614, 4.057, 15.92], [-5.624, 7.211, 15.913], [3.728, 8.14, 16.82], [1.056, 6.263, 16.858], [-3.409, 6.891, 16.84], [-0.734, 8.77, 16.847], [-1.631, 4.368, 16.841], [5.52, 5.622, 16.847], [-6.072, 4.991, 16.852], [0.153, 1.842, 16.838], [2.824, 3.735, 16.854], [-5.628, 7.206, 17.73], [-0.29, 10.981, 17.717], [-2.959, 9.091, 17.728], [0.606, 4.05, 17.734], [-2.073, 2.161, 17.711], [3.276, 5.945, 17.73], [-1.182, 6.573, 17.731], [-3.853, 4.68, 17.712], [1.495, 8.459, 17.723], [1.489, 2.791, 18.619], [6.84, 6.574, 18.614], [4.167, 4.684, 18.62], [-0.291, 5.315, 18.621], [-2.966, 3.42, 18.606], [2.39, 7.205, 18.616], [-2.075, 7.835, 18.619], [-4.74, 5.944, 18.616], [0.606, 9.724, 18.617], [-0.742, 3.101, 19.524], [4.618, 6.895, 19.527], [1.938, 5.0, 19.542], [-2.523, 5.629, 19.528], [2.831, 9.407, 19.531], [0.162, 7.523, 19.528], [-4.298, 8.155, 19.53], [-6.979, 6.259, 19.527], [-1.623, 10.041, 19.532], [1.49, 2.795, 20.418], [6.838, 6.573, 20.416], [4.165, 4.687, 20.417], [-0.293, 5.316, 20.416], [-2.961, 3.429, 20.415], [2.382, 7.207, 20.414], [-2.074, 7.834, 20.418], [-4.748, 5.944, 20.414], [0.602, 9.726, 20.416], [0.599, 4.057, 21.311], [-2.07, 2.169, 21.308], [3.274, 5.946, 21.31], [-1.186, 6.576, 21.312], [-3.854, 4.688, 21.307], [1.491, 8.468, 21.308], [-2.964, 9.098, 21.311], [-5.638, 7.204, 21.308], [-0.289, 10.988, 21.31], [-1.621, 4.373, 22.199], [3.72, 8.149, 22.192], [1.036, 6.258, 22.198], [-3.408, 6.891, 22.2], [-6.079, 5.0, 22.189], [-0.74, 8.776, 22.199], [2.825, 3.742, 22.194], [0.156, 1.862, 22.198], [5.492, 5.632, 22.189], [0.593, 4.059, 23.118], [-2.073, 2.17, 23.106], [3.27, 5.95, 23.111], [-1.178, 6.58, 23.119], [-3.855, 4.684, 23.109], [1.486, 8.466, 23.107], [-2.97, 9.099, 23.11], [-5.637, 7.21, 23.108], [-0.288, 10.99, 23.108], [-0.291, 5.319, 24.016], [-2.967, 3.422, 23.996], [2.377, 7.209, 23.998], [-2.071, 7.838, 24.008], [-4.754, 5.948, 23.996], [0.599, 9.727, 23.998], [4.164, 4.689, 24.0], [1.491, 2.8, 24.007], [6.83, 6.58, 23.996]]}}, {"contact_face": "(0001)", "contact_strains_percent": [3.3, -3.2], "area_angstrom2": 90.9, "formula": "As62B88Ga60Ta55", "electron_barrier_eV": 0.12, "hole_barrier_eV": 1.11, "interface_energy_J_per_m2": 1.25, "rough_electron_barriers_at_the_semiconductors_upper_and_lower_faces_from_the_field_in_its_middle_eV": [0.01, 0.23], "k_mesh": [4, 2, 1], "largest_force_eV_per_angstrom": 0.05, "relaxation_settled": true, "thickest_mixed_layer_angstrom": 0.0, "contact_atoms": 143, "contact_atoms_over_3.6_angstrom_from_the_semiconductors": 116, "structure_from_the_learned_potential": {"lattice_angstrom": [[8.019, 0.0, 0.0], [0.0, 11.341, 0.0], [1.261, 4.961, 45.81]], "species": ["B", "B", "B", "B", "B", "B", "B", "B", "B", "B", "B", "B", "B", "B", "B", "B", "B", "B", "B", "B", "B", "B", "Ta", "Ta", "Ta", "Ta", "Ta", "Ta", "Ta", "Ta", "Ta", "Ta", "Ta", "As", "As", "As", "As", "Ga", "Ga", "Ga", "Ga", "Ga", "Ga", "Ga", "Ga", "As", "As", "As", "As", "As", "As", "As", "As", "Ga", "Ga", "Ga", "Ga", "Ga", "Ga", "Ga", "Ga", "As", "As", "As", "As", "Ga", "As", "Ga", "As", "Ga", "As", "Ga", "As", "Ga", "As", "Ga", "As", "Ga", "As", "Ga", "As", "Ga", "As", "Ga", "As", "Ga", "As", "Ga", "As", "Ga", "As", "Ga", "As", "Ga", "As", "Ga", "As", "Ga", "As", "Ga", "As", "Ga", "As", "Ga", "As", "Ga", "As", "Ga", "As", "Ga", "As", "Ga", "As", "Ga", "As", "Ga", "As", "Ga", "As", "Ga", "As", "As", "As", "As", "As", "Ga", "Ga", "Ga", "Ga", "Ga", "Ga", "As", "As", "Ga", "Ga", "As", "As", "As", "Ga", "As", "As", "As", "Ga", "Ga", "Ga", "Ga", "Ga", "Ga", "Ga", "As", "As", "As", "As", "As", "As", "Ta", "Ta", "Ta", "Ta", "Ta", "Ta", "Ta", "Ta", "Ta", "Ta", "Ta", "B", "B", "B", "B", "B", "B", "B", "B", "B", "B", "B", "B", "B", "B", "B", "B", "B", "B", "B", "B", "B", "B", "Ta", "Ta", "Ta", "Ta", "Ta", "Ta", "Ta", "Ta", "Ta", "Ta", "Ta", "B", "B", "B", "B", "B", "B", "B", "B", "B", "B", "B", "B", "B", "B", "B", "B", "B", "B", "B", "B", "B", "B", "Ta", "Ta", "Ta", "Ta", "Ta", "Ta", "Ta", "Ta", "Ta", "Ta", "Ta", "B", "B", "B", "B", "B", "B", "B", "B", "B", "B", "B", "B", "B", "B", "B", "B", "B", "B", "B", "B", "B", "B", "Ta", "Ta", "Ta", "Ta", "Ta", "Ta", "Ta", "Ta", "Ta", "Ta", "Ta"], "cartesian_positions_angstrom": [[5.78, 5.81, -17.902], [7.263, 0.648, -17.898], [4.833, 9.252, -17.898], [6.293, 4.091, -17.9], [7.991, 3.749, -17.898], [2.874, 4.762, -17.893], [1.181, 5.133, -17.894], [0.481, 2.037, -17.89], [7.752, 10.278, -17.894], [4.342, 10.967, -17.89], [7.009, 7.211, -17.886], [4.09, 6.158, -17.886], [3.595, 7.859, -17.88], [5.073, 2.695, -17.879], [2.648, 11.314, -17.872], [1.423, 9.928, -17.874], [1.904, 8.214, -17.873], [6.525, 8.9, -17.865], [2.168, 1.683, -17.862], [5.563, 1.004, -17.865], [0.689, 6.849, -17.86], [3.374, 3.049, -17.849], [7.469, 5.49, -16.387], [6.807, 2.382, -16.367], [4.593, 4.416, -16.374], [3.145, 9.579, -16.36], [0.933, 0.32, -16.336], [6.052, 10.624, -16.344], [5.305, 7.519, -16.33], [1.647, 3.43, -16.312], [2.401, 6.452, -16.302], [0.22, 8.585, -16.261], [3.848, 1.314, -16.232], [5.229, 2.701, -14.423], [2.138, 8.182, -14.416], [1.93, 1.722, -14.336], [6.929, 7.224, -14.313], [4.631, 10.472, -14.229], [7.501, 10.701, -14.22], [0.58, 4.93, -14.156], [3.448, 5.206, -14.143], [5.834, 3.016, -12.025], [6.23, 8.34, -11.996], [2.084, 8.64, -12.002], [1.953, 2.674, -11.978], [0.036, 9.969, -11.99], [4.22, 9.816, -11.982], [0.006, 4.147, -11.963], [3.789, 4.327, -11.885], [6.004, 1.476, -10.102], [1.961, 7.148, -10.056], [6.031, 6.981, -10.011], [2.05, 1.3, -10.009], [4.104, 11.303, -10.007], [7.986, 11.381, -10.002], [0.034, 5.63, -9.994], [3.922, 5.731, -9.928], [6.023, 8.48, -8.024], [2.027, 2.8, -8.025], [6.019, 2.839, -8.028], [1.982, 8.534, -8.011], [7.99, 9.937, -8.027], [4.027, 9.897, -8.018], [0.03, 4.221, -8.013], [4.004, 4.245, -8.004], [0.0, 0.0, -6.015], [6.015, 7.088, -6.015], [0.0, 5.671, -6.015], [6.015, 1.418, -6.015], [4.01, 0.0, -6.015], [2.005, 7.088, -6.015], [4.01, 5.671, -6.015], [2.005, 1.418, -6.015], [2.005, 2.835, -4.01], [0.0, 9.924, -4.01], [2.005, 8.506, -4.01], [0.0, 4.253, -4.01], [6.015, 2.835, -4.01], [4.01, 9.924, -4.01], [6.015, 8.506, -4.01], [4.01, 4.253, -4.01], [4.01, 5.671, -2.005], [2.005, 1.418, -2.005], [4.01, 11.341, -2.005], [2.005, 7.088, -2.005], [8.019, 5.671, -2.005], [6.015, 1.418, -2.005], [8.019, 11.341, -2.005], [6.015, 7.088, -2.005], [6.015, 8.506, 0.0], [4.01, 4.253, 0.0], [6.015, 2.835, 0.0], [4.01, 9.924, 0.0], [2.005, 8.506, 0.0], [0.0, 4.253, 0.0], [2.005, 2.835, 0.0], [0.0, 9.924, 0.0], [0.0, 0.0, 2.005], [6.015, 7.088, 2.005], [0.0, 5.671, 2.005], [6.015, 1.418, 2.005], [4.01, 0.0, 2.005], [2.005, 7.088, 2.005], [4.01, 5.671, 2.005], [2.005, 1.418, 2.005], [2.005, 2.835, 4.01], [0.0, 9.924, 4.01], [2.005, 8.506, 4.01], [0.0, 4.253, 4.01], [6.015, 2.835, 4.01], [4.01, 9.924, 4.01], [6.015, 8.506, 4.01], [4.01, 4.253, 4.01], [4.01, 5.671, 6.015], [2.005, 1.418, 6.015], [4.01, 0.0, 6.015], [2.005, 7.088, 6.015], [0.0, 5.671, 6.015], [6.015, 1.418, 6.015], [0.0, 0.0, 6.015], [6.015, 7.088, 6.015], [4.004, 4.164, 7.972], [8.003, 4.147, 7.97], [0.013, 9.994, 8.061], [4.016, 9.983, 8.067], [6.03, 8.578, 7.974], [2.009, 8.571, 7.972], [2.001, 2.759, 8.065], [6.0, 2.75, 8.067], [4.036, 5.709, 9.809], [8.01, 5.653, 9.836], [1.979, 6.99, 9.833], [6.026, 7.039, 9.866], [-0.006, 11.37, 10.122], [3.98, 11.345, 10.14], [6.003, 1.423, 10.215], [2.007, 1.454, 10.219], [4.163, 4.525, 11.9], [1.863, 8.224, 11.869], [3.86, 9.582, 11.913], [7.916, 9.661, 11.923], [0.1, 4.481, 11.958], [5.919, 8.297, 11.906], [2.156, 3.163, 12.023], [6.126, 3.084, 12.048], [4.068, 5.458, 14.179], [7.98, 5.404, 14.225], [7.65, 10.168, 14.248], [3.526, 9.774, 14.291], [1.952, 7.224, 14.282], [6.135, 7.485, 14.331], [5.448, 11.417, 14.373], [1.722, 0.416, 14.462], [2.523, 3.284, 14.501], [6.226, 2.916, 14.532], [0.024, 7.346, 16.303], [5.853, 9.386, 16.32], [2.18, 5.274, 16.325], [4.384, 3.255, 16.386], [3.653, 11.434, 16.444], [6.574, 1.161, 16.461], [5.125, 6.311, 16.457], [2.906, 8.354, 16.466], [1.471, 2.13, 16.492], [7.301, 4.224, 16.492], [0.758, 10.436, 16.553], [4.872, 1.492, 17.973], [7.534, 9.033, 17.974], [6.338, 7.679, 17.971], [0.505, 5.627, 17.972], [4.644, 8.029, 17.973], [3.888, 4.93, 17.974], [3.402, 6.632, 17.974], [6.831, 5.981, 17.974], [1.706, 6.981, 17.976], [3.183, 1.85, 17.982], [4.159, 9.732, 17.987], [2.681, 3.559, 17.982], [0.999, 3.916, 17.987], [5.365, 11.108, 17.992], [5.592, 4.579, 17.991], [7.043, 10.746, 17.999], [1.214, 8.677, 17.997], [6.085, 2.871, 18.01], [7.786, 2.522, 18.019], [2.461, 10.081, 18.024], [0.252, 0.8, 18.036], [1.96, 0.45, 18.051], [5.12, 6.307, 19.625], [2.198, 5.274, 19.628], [7.308, 4.249, 19.634], [5.849, 9.385, 19.634], [2.932, 8.35, 19.634], [0.013, 7.329, 19.63], [6.562, 1.142, 19.637], [3.673, 11.456, 19.638], [0.736, 10.41, 19.649], [4.382, 3.213, 19.628], [1.482, 2.187, 19.637], [3.904, 4.932, 21.294], [0.985, 3.9, 21.301], [6.09, 2.872, 21.296], [4.63, 8.018, 21.299], [1.716, 6.991, 21.297], [6.816, 5.96, 21.299], [5.36, 11.114, 21.303], [2.446, 10.082, 21.299], [7.548, 9.05, 21.302], [3.174, 1.837, 21.302], [0.256, 0.806, 21.298], [5.604, 4.583, 21.296], [2.687, 3.552, 21.299], [7.79, 2.521, 21.297], [6.331, 7.669, 21.298], [3.419, 6.642, 21.298], [0.499, 5.611, 21.298], [7.061, 10.765, 21.304], [4.145, 9.732, 21.297], [1.231, 8.701, 21.302], [4.874, 1.49, 21.302], [1.958, 0.455, 21.297], [5.118, 6.301, 22.965], [2.203, 5.272, 22.953], [7.304, 4.24, 22.963], [5.846, 9.392, 22.954], [2.932, 8.361, 22.961], [0.015, 7.331, 22.953], [6.574, 1.148, 22.957], [3.659, 11.456, 22.96], [0.743, 10.425, 22.96], [4.388, 3.21, 22.955], [1.472, 2.178, 22.961], [3.903, 4.929, 24.62], [0.99, 3.9, 24.62], [6.087, 2.867, 24.62], [4.633, 8.022, 24.62], [1.717, 6.991, 24.62], [6.821, 5.961, 24.621], [5.359, 11.115, 24.623], [2.444, 10.084, 24.621], [7.548, 9.054, 24.621], [3.172, 1.837, 24.621], [0.254, 0.806, 24.62], [5.602, 4.58, 24.622], [2.688, 3.55, 24.62], [7.79, 2.518, 24.621], [6.335, 7.674, 24.621], [3.418, 6.642, 24.622], [0.504, 5.612, 24.619], [7.058, 10.765, 24.621], [4.145, 9.735, 24.62], [1.23, 8.705, 24.624], [4.873, 1.488, 24.62], [1.956, 0.456, 24.618], [5.121, 6.304, 26.295], [2.212, 5.274, 26.287], [7.307, 4.241, 26.269], [5.842, 9.386, 26.285], [2.938, 8.36, 26.289], [0.019, 7.329, 26.287], [6.57, 1.151, 26.29], [3.652, 11.458, 26.286], [0.742, 10.436, 26.281], [4.384, 3.206, 26.288], [1.47, 2.177, 26.294]]}, "structure_relaxed_in_r2scan": {"lattice_angstrom": [[8.019, 0.0, 0.0], [0.0, 11.341, 0.0], [1.26, 4.975, 45.816]], "species": ["B", "B", "B", "B", "B", "B", "B", "B", "B", "B", "B", "B", "B", "B", "B", "B", "B", "B", "B", "B", "B", "B", "Ta", "Ta", "Ta", "Ta", "Ta", "Ta", "Ta", "Ta", "Ta", "Ta", "Ta", "As", "As", "As", "As", "Ga", "Ga", "Ga", "Ga", "Ga", "Ga", "Ga", "Ga", "As", "As", "As", "As", "As", "As", "As", "As", "Ga", "Ga", "Ga", "Ga", "Ga", "Ga", "Ga", "Ga", "As", "As", "As", "As", "Ga", "As", "Ga", "As", "Ga", "As", "Ga", "As", "Ga", "As", "Ga", "As", "Ga", "As", "Ga", "As", "Ga", "As", "Ga", "As", "Ga", "As", "Ga", "As", "Ga", "As", "Ga", "As", "Ga", "As", "Ga", "As", "Ga", "As", "Ga", "As", "Ga", "As", "Ga", "As", "Ga", "As", "Ga", "As", "Ga", "As", "Ga", "As", "Ga", "As", "Ga", "As", "Ga", "As", "Ga", "As", "As", "As", "As", "As", "Ga", "Ga", "Ga", "Ga", "Ga", "Ga", "As", "As", "Ga", "Ga", "As", "As", "As", "Ga", "As", "As", "As", "Ga", "Ga", "Ga", "Ga", "Ga", "Ga", "Ga", "As", "As", "As", "As", "As", "As", "Ta", "Ta", "Ta", "Ta", "Ta", "Ta", "Ta", "Ta", "Ta", "Ta", "Ta", "B", "B", "B", "B", "B", "B", "B", "B", "B", "B", "B", "B", "B", "B", "B", "B", "B", "B", "B", "B", "B", "B", "Ta", "Ta", "Ta", "Ta", "Ta", "Ta", "Ta", "Ta", "Ta", "Ta", "Ta", "B", "B", "B", "B", "B", "B", "B", "B", "B", "B", "B", "B", "B", "B", "B", "B", "B", "B", "B", "B", "B", "B", "Ta", "Ta", "Ta", "Ta", "Ta", "Ta", "Ta", "Ta", "Ta", "Ta", "Ta", "B", "B", "B", "B", "B", "B", "B", "B", "B", "B", "B", "B", "B", "B", "B", "B", "B", "B", "B", "B", "B", "B", "Ta", "Ta", "Ta", "Ta", "Ta", "Ta", "Ta", "Ta", "Ta", "Ta", "Ta"], "cartesian_positions_angstrom": [[5.774, 5.801, -17.905], [7.261, 0.627, -17.911], [4.828, 9.251, -17.902], [6.303, 4.092, -17.91], [7.997, 3.744, -17.9], [2.876, 4.753, -17.896], [1.185, 5.122, -17.896], [0.486, 2.027, -17.913], [7.757, 10.27, -17.883], [4.333, 10.954, -17.886], [7.006, 7.204, -17.916], [4.085, 6.145, -17.886], [3.587, 7.846, -17.89], [5.07, 2.678, -17.925], [2.644, 11.304, -17.877], [1.419, 9.918, -17.873], [1.906, 8.205, -17.893], [6.516, 8.888, -17.868], [2.163, 1.672, -17.896], [5.563, 0.989, -17.876], [0.683, 6.828, -17.876], [3.378, 3.048, -17.872], [7.471, 5.503, -16.396], [6.774, 2.372, -16.394], [4.602, 4.382, -16.39], [3.128, 9.548, -16.358], [0.939, 0.342, -16.343], [6.049, 10.616, -16.362], [5.329, 7.512, -16.339], [1.649, 3.382, -16.318], [2.401, 6.464, -16.297], [0.222, 8.539, -16.261], [3.832, 1.339, -16.24], [5.282, 2.642, -14.423], [2.125, 8.211, -14.403], [1.924, 1.667, -14.326], [6.836, 7.225, -14.314], [4.547, 10.593, -14.253], [7.548, 10.707, -14.245], [0.64, 4.805, -14.214], [3.451, 5.213, -14.175], [5.834, 3.052, -12.05], [6.234, 8.34, -12.038], [2.09, 8.682, -12.005], [1.971, 2.643, -11.992], [0.024, 9.996, -11.976], [4.233, 9.849, -11.975], [0.028, 4.143, -11.97], [3.774, 4.36, -11.909], [5.989, 1.508, -10.088], [1.956, 7.172, -10.047], [6.034, 6.995, -10.012], [2.052, 1.302, -9.979], [4.108, 11.304, -10.004], [7.968, 11.402, -10.0], [0.043, 5.634, -10.016], [3.918, 5.752, -9.944], [6.024, 8.477, -8.035], [2.027, 2.81, -8.029], [6.017, 2.856, -8.03], [1.976, 8.543, -8.016], [7.983, 9.946, -8.019], [4.029, 9.899, -8.005], [0.03, 4.233, -8.01], [4.001, 4.261, -8.004], [0.0, 0.0, -6.015], [6.015, 7.088, -6.015], [0.0, 5.671, -6.015], [6.015, 1.418, -6.015], [4.01, 0.0, -6.015], [2.005, 7.088, -6.015], [4.01, 5.671, -6.015], [2.005, 1.418, -6.015], [2.005, 2.835, -4.01], [0.0, 9.924, -4.01], [2.005, 8.506, -4.01], [0.0, 4.253, -4.01], [6.015, 2.835, -4.01], [4.01, 9.924, -4.01], [6.015, 8.506, -4.01], [4.01, 4.253, -4.01], [4.01, 5.671, -2.005], [2.005, 1.418, -2.005], [4.01, 11.341, -2.005], [2.005, 7.088, -2.005], [8.019, 5.671, -2.005], [6.015, 1.418, -2.005], [8.019, 11.341, -2.005], [6.015, 7.088, -2.005], [6.015, 8.506, 0.0], [4.01, 4.253, 0.0], [6.015, 2.835, 0.0], [4.01, 9.924, 0.0], [2.005, 8.506, 0.0], [0.0, 4.253, 0.0], [2.005, 2.835, 0.0], [0.0, 9.924, 0.0], [0.0, 0.0, 2.005], [6.015, 7.088, 2.005], [0.0, 5.671, 2.005], [6.015, 1.418, 2.005], [4.01, 0.0, 2.005], [2.005, 7.088, 2.005], [4.01, 5.671, 2.005], [2.005, 1.418, 2.005], [2.005, 2.835, 4.01], [0.0, 9.924, 4.01], [2.005, 8.506, 4.01], [0.0, 4.253, 4.01], [6.015, 2.835, 4.01], [4.01, 9.924, 4.01], [6.015, 8.506, 4.01], [4.01, 4.253, 4.01], [4.01, 5.671, 6.015], [2.005, 1.418, 6.015], [4.01, 0.0, 6.015], [2.005, 7.088, 6.015], [0.0, 5.671, 6.015], [6.015, 1.418, 6.015], [0.0, 0.0, 6.015], [6.015, 7.088, 6.015], [3.998, 4.172, 7.97], [8.001, 4.152, 7.964], [0.017, 10.001, 8.056], [4.02, 9.993, 8.068], [6.033, 8.59, 7.975], [2.014, 8.579, 7.979], [1.998, 2.761, 8.07], [5.994, 2.756, 8.07], [4.031, 5.72, 9.82], [8.006, 5.663, 9.836], [1.978, 7.009, 9.833], [6.024, 7.055, 9.854], [-0.008, 11.368, 10.136], [3.979, 11.335, 10.171], [6.003, 1.428, 10.199], [2.009, 1.452, 10.203], [4.177, 4.523, 11.896], [1.842, 8.213, 11.907], [3.838, 9.591, 11.944], [7.901, 9.672, 11.921], [0.114, 4.49, 11.942], [5.9, 8.292, 11.925], [2.166, 3.149, 12.025], [6.143, 3.076, 12.046], [4.116, 5.32, 14.235], [8.067, 5.39, 14.238], [7.612, 10.083, 14.268], [3.533, 9.792, 14.329], [1.934, 7.248, 14.282], [6.104, 7.538, 14.345], [5.444, 11.464, 14.355], [1.68, 0.44, 14.438], [2.489, 3.284, 14.49], [6.275, 2.908, 14.524], [0.01, 7.34, 16.274], [5.848, 9.402, 16.3], [2.196, 5.284, 16.318], [4.386, 3.254, 16.376], [3.651, 11.448, 16.427], [6.552, 1.179, 16.449], [5.126, 6.337, 16.446], [2.892, 8.351, 16.446], [1.492, 2.121, 16.472], [7.292, 4.223, 16.469], [0.762, 10.45, 16.531], [4.867, 1.498, 17.975], [7.529, 9.035, 17.954], [6.335, 7.684, 17.983], [0.506, 5.642, 17.944], [4.642, 8.042, 17.965], [3.888, 4.933, 17.956], [3.402, 6.64, 17.968], [6.832, 5.99, 17.968], [1.704, 6.989, 17.978], [3.182, 1.857, 17.985], [4.16, 9.75, 17.969], [2.678, 3.565, 17.992], [0.998, 3.932, 17.977], [5.367, 11.121, 18.007], [5.591, 4.588, 17.98], [7.044, 10.746, 17.993], [1.203, 8.675, 17.986], [6.086, 2.875, 18.014], [7.792, 2.537, 18.01], [2.464, 10.088, 18.01], [0.244, 0.796, 18.032], [1.954, 0.454, 18.048], [5.109, 6.3, 19.649], [2.202, 5.282, 19.664], [7.305, 4.263, 19.664], [5.837, 9.396, 19.658], [2.936, 8.37, 19.655], [0.008, 7.335, 19.662], [6.576, 1.144, 19.668], [3.659, 11.473, 19.656], [0.74, 10.416, 19.67], [4.387, 3.211, 19.65], [1.465, 2.19, 19.667], [3.898, 4.936, 21.29], [0.983, 3.905, 21.296], [6.087, 2.876, 21.298], [4.629, 8.025, 21.297], [1.713, 6.995, 21.294], [6.811, 5.965, 21.303], [5.357, 11.119, 21.306], [2.441, 10.085, 21.304], [7.541, 9.057, 21.289], [3.169, 1.842, 21.302], [0.252, 0.81, 21.303], [5.604, 4.592, 21.3], [2.684, 3.559, 21.295], [7.788, 2.529, 21.306], [6.33, 7.681, 21.293], [3.417, 6.647, 21.298], [0.498, 5.617, 21.287], [7.058, 10.773, 21.3], [4.144, 9.741, 21.292], [1.23, 8.71, 21.306], [4.873, 1.496, 21.292], [1.954, 0.46, 21.313], [5.118, 6.315, 22.958], [2.198, 5.271, 22.945], [7.302, 4.248, 22.958], [5.845, 9.401, 22.956], [2.927, 8.369, 22.949], [0.014, 7.336, 22.938], [6.571, 1.155, 22.952], [3.656, 11.458, 22.964], [0.74, 10.432, 22.959], [4.387, 3.217, 22.946], [1.466, 2.178, 22.955], [3.9, 4.932, 24.607], [0.987, 3.909, 24.614], [6.083, 2.876, 24.604], [4.629, 8.026, 24.615], [1.719, 6.996, 24.607], [6.819, 5.965, 24.621], [5.354, 11.124, 24.611], [2.441, 10.089, 24.61], [7.544, 9.053, 24.604], [3.166, 1.844, 24.614], [0.252, 0.813, 24.614], [5.602, 4.588, 24.619], [2.688, 3.554, 24.608], [7.787, 2.524, 24.618], [6.332, 7.677, 24.605], [3.417, 6.648, 24.618], [0.5, 5.622, 24.604], [7.058, 10.773, 24.61], [4.142, 9.739, 24.608], [1.229, 8.707, 24.611], [4.868, 1.496, 24.608], [1.952, 0.463, 24.613], [5.122, 6.312, 26.246], [2.202, 5.267, 26.24], [7.302, 4.239, 26.244], [5.847, 9.402, 26.25], [2.938, 8.372, 26.251], [0.02, 7.346, 26.237], [6.562, 1.152, 26.233], [3.645, 11.45, 26.249], [0.738, 10.435, 26.246], [4.382, 3.226, 26.252], [1.472, 2.19, 26.264]]}}], "notes_on_the_results": {"notes": ["at electron barriers under 0.23 eV the Fermi level is inside r²SCAN's own conduction band, whose electrons may hold the barrier up", "the search could add or remove atoms at the chemical potentials given, as if from a reservoir, and the interface energy includes what that gained; had the two crystals been their only source, with pure elements left over, the same cells would give 2.18 J/m², or less if those elements reacted in turn", "the calculated gap is 0.2 to 0.4 eV narrower than the measured one"]}, "run_times": ["structure search with the learned potential PET-MAD, 6 runs (174 to 265 atoms): 846 to 1,654 s each on 16 vCPUs (AMD EPYC).", "r²SCAN relaxation in our DFT code, 2 runs (249 to 265 atoms): 524 to 557 s each on 60 vCPUs (AMD EPYC, Intel Xeon).", "r²SCAN single point in our DFT code (249 atoms): 1,125 s on 60 vCPUs (AMD EPYC).", "r²SCAN single point in our DFT code (265 atoms): 234 s on 60 vCPUs (AMD EPYC)."]}